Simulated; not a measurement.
{"formula": "ScPt9Al2", "space_group": "P4/mmm", "property": "relaxed structure and formation energy", "method": {"name": "r²SCAN", "program": "our DFT code", "known_error": "On alloys and other crystals with few anions or none in our tests, it missed measured formation enthalpies by 0.05 eV per atom and volumes by 1.5% on average. Its competing phases and elements may have used any of our builds. Put on one zero, their energies agreed within 0.13 meV per atom in nine of ten, but about one magnetic run in fifty ended in another state."}, "notes": ["A learned potential took the relaxation's first steps, and DFT finished it. No distortion of lower symmetry was looked for, except any that an order of spins or orbitals brings, so the crystal may be unstable against one.", "The values with spin–orbit coupling rest on a further run, with no atom moved. All the others leave it out. In our tests on six compounds, our DFT code and VASP differed by 0.01 eV per atom on average in the coupling's effect on the formation energy.", "The hull is built from a list of measured and predicted phases of these elements, in the same method. Most of those were relaxed by a learned potential and then loosely by DFT, which in a few left the potential's cell as it was.", "In our tests the cohesive energies of 22 transition metals missed by 0.4 eV per atom on average, and a compound carries its elements' errors in proportion.", "The states at the Fermi level are averaged over about 0.1 eV.", "A label such as Pt1 counts that element's sites, in the structure's order.", "The formation energy is relative to hcp Sc (ferromagnetic in r²SCAN, unlike the real metal; the moments lower that metal by about 40 meV per Sc atom), fcc Pt and fcc Al.", "Our list of phases has no other structure of this formula, so none was compared."], "structure": {"cell": {"a": 3.924, "c": 11.734}, "sites": [["Sc", "1a", 0, 0, 0], ["Pt", "1c", 0.5, 0.5, 0], ["Pt", "2e", 0, 0.5, 0.5], ["Pt", "2h", 0.5, 0.5, 0.3365], ["Pt", "4i", 0, 0.5, 0.1726], ["Al", "2g", 0, 0, 0.337]], "relaxed_in": "r²SCAN", "before_relaxation": {"source": "a calculated one from the Alexandria database", "space_group": "P4/mmm", "cell": {"a": 3.956, "c": 11.806}, "sites": [["Sc", "1a", 0, 0, 0], ["Pt", "1c", 0.5, 0.5, 0], ["Pt", "2e", 0, 0.5, 0.5], ["Pt", "2h", 0.5, 0.5, 0.3362], ["Pt", "4i", 0, 0.5, 0.1722], ["Al", "2g", 0, 0, 0.336]]}}, "values": {"formation_energy_eV_per_atom": -0.855, "energy_above_hull_meV_per_atom": 9, "cohesive_energy_eV_per_atom": 6.05, "band_gap_eV": 0.0, "states_at_fermi_level_per_eV_per_atom": 0.63, "unenhanced_sommerfeld_coefficient_mJ_per_K2_per_mol_of_atoms": 1.49, "density_g_per_cm3": 17.05, "volume_Å3_per_atom": 15.06, "magnetic_order": "none", "formation_energy_with_spin_orbit_eV_per_atom": -0.827, "band_gap_with_spin_orbit_eV": 0.0, "states_at_fermi_level_with_spin_orbit_per_eV_per_atom": 0.64, "dimensions_of_bonding": 3, "is_polar": false, "nearest_neighbours_Å": {"Pt–Al": 2.74, "Pt–Pt": 2.74, "Sc–Pt": 2.77}, "neighbours": {"Sc": "12 Pt (4 at 2.77 and 8 at 2.82 Å) [cuboctahedron]", "Pt1": "4 Sc at 2.77 Å and 8 Pt at 2.82 Å [cuboctahedron]", "Pt2": "4 Al at 2.74 Å and 8 Pt (4 at 2.74 and 4 at 2.77 Å) [cuboctahedron]", "Pt3": "8 Pt (4 at 2.74 and 4 at 2.75 Å) and 4 Al at 2.77 Å [cuboctahedron]", "Pt4": "8 Pt (2 at 2.75, 4 at 2.77 and 2 at 2.82 Å), 2 Al at 2.75 Å and 2 Sc at 2.82 Å [cuboctahedron]", "Al": "12 Pt (4 at 2.74, 4 at 2.75 and 4 at 2.77 Å) [cuboctahedron]"}, "shortest_distances_of_other_pairs_Å": {"Al–Al": 3.83, "Sc–Sc": 3.92, "Sc–Al": 3.95}, "lowest_mixture_of_other_formulas": [{"formula": "Pt3Al", "space_group": "P4/mbm", "share_of_atoms": 0.667, "formation_energy_eV_per_atom": -0.736, "structure_is_from": "the Materials Project"}, {"formula": "ScPt3", "space_group": "Pm-3m", "share_of_atoms": 0.333, "formation_energy_eV_per_atom": -1.119, "structure_is_from": "the Materials Project"}], "energy_above_that_mixture_meV_per_atom": 9}, "notes_on_the_results": {"notes": ["The relaxed crystal is itself among the listed phases, one from Alexandria.", "No lower state came from starting with parallel spins."]}, "run_times": {"relaxation_and_ground_state": ["The learned potential PET-MAD, first guess at the structure, which DFT may not use (12 atoms): 15 s on 4 vCPUs (AMD EPYC).", "Our DFT code, r²SCAN single point, 5 runs (12 atoms): from 10 s (243 k-points, light settings) to 18 s (243 k-points, spin-polarised, light settings) on 4 vCPUs (AMD EPYC), summing to 72 s.", "Our DFT code, r²SCAN relaxation (12 atoms, 196 k-points, 5 steps): 9 s on 16 vCPUs (AMD EPYC).", "Our DFT code, r²SCAN single point with band energies (12 atoms, 256 k-points, bands at 126 k-points): 9 s on 16 vCPUs (AMD EPYC).", "Our DFT code, r²SCAN single point with density of states (12 atoms, 128 k-points, 1,024-point k-mesh for the density of states): 10 s on 16 vCPUs (AMD EPYC).", "Our DFT code, r²SCAN+SOC single point with density of states (12 atoms, 128 k-points, 1,024-point k-mesh for the density of states): 29 s on 16 vCPUs (AMD EPYC).", "Together these used 21 vCPU-minutes."]}}